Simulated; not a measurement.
{"formula": "TlSrTeI", "space_group": "R3m", "property": "spin–orbit splittings at the band edges", "method": {"name": "r²SCAN with spin–orbit coupling", "program": "dft", "known_error": "In our tests on 11 semiconductors with no atom heavier than tellurium, r²SCAN's split-off energies were typically 5% under the measured ones (in Carrier and Wei, arXiv:cond-mat/0403409), while its gaps are usually too narrow, and its spin splittings have had only one test against measurement (Sakano et al., arXiv:1205.3005)."}, "notes": ["The bands, and so the gap, were made self-consistent with spin–orbit coupling, with no atom moved.", "Coordinates of k are in the reciprocal axes of the conventional cell.", "The remaining notes are on the crystal's structure and ground state.", "Without spin–orbit coupling, the gap in r²SCAN+rVV10 of a halide of Tl or Pb is typically about 10% too narrow.", "With spin–orbit coupling a gap in r²SCAN+rVV10 is usually too narrow, so it needn't be nearer the real one than the gap without."], "structure": {"cell": {"a": 4.687, "c": 25.457}, "sites": [["Tl", "3a", 0, 0, 0], ["Sr", "3a", 0, 0, 0.1876], ["Te", "3a", 0, 0, 0.5926], ["I", "3a", 0, 0, 0.7769]], "relaxed_in": "r²SCAN+rVV10", "starting_structure": "a calculated one from the Alexandria database"}, "values": {"r²SCAN_gap_without_the_coupling_eV": 2.7, "r²SCAN_gap_with_the_coupling_eV": 2.34, "valence_top_at": "near k = (0.02, 0.02, 1.5)", "conduction_bottom_at": "near k = (0.33, 0.33, 0.5)", "valence_spin_splitting_meV": 69, "valence_spin_splitting_coefficient_α_eV_Å": 0.7, "conduction_spin_splitting_meV": 480}, "ground_state": {"method": "r²SCAN+rVV10", "program": "dft", "energy_above_hull_meV_per_atom": 33, "magnetic_order": "none"}, "notes_on_the_results": {"notes": ["Without the coupling, the valence edge at the zone-boundary point k = (0, 0, 1.5) has three levels within 439 meV. With it, the second pair of levels there lies 336 meV lower than the first, and the third 1.02 eV lower. The closest fit to one threefold level has a split-off energy of 781 meV. That doesn't count as a value, since levels so far apart may be unrelated, and fit by chance.", "Without the coupling, the conduction edge isn't a threefold level that lies clear of the other bands, so it gets no split-off energy.", "Spins at the valence edge: the band's two branches lie 69 meV apart. The edge lies 0.056 Å⁻¹ from the zone-boundary point k = (0, 0, 1.5), where time reversal makes them meet, and 19 meV higher than the band there. Near that point they part by 2αk, with a linear coefficient α of 0.70 eV Å across [0 0 1] and next to nothing along it. The spins circle round the point at right angles to k, in Rashba's pattern. Their component along any one axis makes up at most 50% of their squared length, with each direction of k weighted by its splitting squared. Rashba's pattern makes up 100% of the spins' squared length, with the same weights.", "Spins at the conduction edge: the band's two branches lie 483 meV apart. The edge is a valley away from the k-points at which time reversal makes them meet, so it has no linear coefficient. Of such points the band comes nearest to the edge at the zone-boundary point k = (0, 0, 1.5), 88 meV higher, near which its branches part by 2αk, with α of 0.25 eV Å across [0 0 1] and next to nothing along it."]}, "run_times": {"this_property": ["r²SCAN single point, 2 runs (4 atoms): 6 s (64 k-points) and 14 s (256 k-points) on 4 vCPUs (Intel Xeon).", "r²SCAN single point with band energies, 2 runs (4 atoms, 64 k-points): 9 s (bands at 9 k-points) and 11 s (bands at 48 k-points) on 4 vCPUs (Intel Xeon).", "r²SCAN+SOC single point with band energies (4 atoms, 64 k-points, with a search for the band edges over many further k-points): 13 s on 16 vCPUs (Intel Xeon).", "Together these used 6.1 vCPU-minutes."]}}